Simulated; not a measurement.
{"formula": "CeNF", "space_group": "P4/nmm", "property": "Bader charges", "method": {"name": "r²SCAN, with Bader's analysis of the density", "program": "our DFT code", "known_error": "In our tests on over 100 crystals, our DFT code's and VASP's mean charges of an element differed by 0.01 e in the median, and by about 0.3 e at most, in perchlorates, where our DFT code's match a calculation with all the electrons."}, "notes": ["A Bader charge is not an oxidation state: in a salt it's usually smaller, and in an alloy it also counts how the atoms share the space.", "Our own script averages the atoms' charges, and gives any maximum of the density on a bond between two like atoms of a non-metal or metalloid to those atoms.", "The remaining notes are on the crystal's structure and ground state.", "The gap in r²SCAN is typically 20 to 30% too narrow, by our tests."], "structure": {"origin_choice": 2, "cell": {"a": 3.922, "c": 5.708}, "sites": [["Ce", "2c", 0.25, 0.25, 0.206], ["N", "2a", 0.75, 0.25, 0], ["F", "2b", 0.75, 0.25, 0.5]], "relaxed_in": "r²SCAN", "starting_structure": "a calculated one, made by putting other elements into a structure from the Materials Project or the Crystallography Open Database and relaxing it with the learned potential PET-OMat"}, "values": {"mean_charges_e": {"Ce": 2.21, "N": -1.4, "F": -0.81}, "mean_basin_volumes_Å3": {"Ce": 16.4, "N": 13.9, "F": 13.6}}, "ground_state": {"method": "r²SCAN", "program": "our DFT code", "energy_above_hull_meV_per_atom": 0, "magnetic_order": "none"}, "run_times": {"this_property": ["Our DFT code, r²SCAN single point with Bader charges (6 atoms, 490 k-points): 20 s on 4 vCPUs (Intel Xeon)."]}}